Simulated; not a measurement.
{"formula": "Ba2GdInSe5", "space_group": "Cmc2_1", "property": "band gap", "method": {"name": "HSE06, without phonons or spin–orbit coupling", "program": "dft", "known_error": "In our tests on 150 semiconductors to which it gave 1 to 4 eV, HSE06 missed the measured gap by 0.3 eV on average, and was up to about 1 eV too narrow in ionic ones."}, "notes": ["Whether the gap is direct is judged in the zone of the magnetic cell, which is twice as large as the crystal's primitive cell and folds its bands.", "HSE06 with spin–orbit coupling isn't set up here for magnets.", "Spin–orbit coupling, which is left out, may change this gap.", "The remaining notes are on the crystal's structure and ground state.", "r²SCAN+rVV10 can choose the wrong magnetic order, or give one to a crystal that really has none."], "values": {"band_gap_eV": 2.01, "gap_type": "direct", "least_direct_gap_eV": 2.01, "band_gap_with_spin_orbit_eV": null}, "measured": ["Measured: band gap 2.24 eV (diffuse reflectance)."], "structure": {"cell": {"a": 4.289, "b": 18.856, "c": 13.31}, "sites": [["Ba", "4a", 0, 0.1169, 0], ["Ba", "4a", 0, 0.1318, 0.3677], ["Gd", "4a", 0, 0.2106, 0.6645], ["In", "4a", 0, 0.4483, 0.2447], ["Se", "4a", 0, 0.049, 0.6316], ["Se", "4a", 0, 0.291, 0.0228], ["Se", "4a", 0, 0.3136, 0.3144], ["Se", "4a", 0, 0.3576, 0.6813], ["Se", "4a", 0, 0.4949, 0.9164]], "relaxed_in": "r²SCAN+rVV10", "starting_structure": "a measured one from the Crystallography Open Database"}, "ground_state": {"method": "r²SCAN+rVV10", "program": "dft", "energy_above_hull_meV_per_atom": 0, "band_gap_eV": 1.55, "magnetic_order": "antiferromagnetic"}, "run_times": {"this_property": ["HSE06 single point with band energies (36 atoms, 4 k-points, bands at 4 k-points, spin-polarised): 3.4 min on 32 vCPUs (Intel Xeon).", "PBEsol+U single point (36 atoms, 4 k-points, spin-polarised): 22 s on 4 vCPUs (Intel Xeon).", "HSE06 single point (36 atoms, 4 k-points, spin-polarised): 8.6 min on 32 vCPUs (AMD EPYC).", "Together these used 6.4 vCPU-hours."]}}